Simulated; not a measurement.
{"formula": "Pt4Cu15Au", "space_group": "P4/mmm", "property": "relaxed structure and formation energy", "method": {"name": "r²SCAN", "program": "dft", "known_error": "On alloys and other crystals with few anions or none in our tests, it missed measured formation enthalpies by 0.05 eV per atom and volumes by 1.5% on average. Its competing phases and elements may have used any of our builds. Put on one zero, their energies agreed within 0.13 meV per atom in nine of ten, but about one magnetic run in fifty ended in another state."}, "notes": ["A learned potential took the relaxation's first steps, and DFT finished it. No distortion of lower symmetry was looked for, except any that an order of spins or orbitals brings, so the crystal may be unstable against one.", "The values with spin–orbit coupling rest on a further run, with no atom moved. All the others leave it out.", "The hull is built from a list of measured and predicted phases of these elements, in the same method. Most of those were relaxed by a learned potential and then loosely by DFT, which in a few left the potential's cell as it was.", "In our tests the cohesive energies of 22 transition metals missed by 0.4 eV per atom on average, and a compound carries its elements' errors in proportion.", "The states at the Fermi level are averaged over about 0.1 eV.", "A label such as Pt1 counts that element's sites, in the structure's order.", "The formation energy is relative to fcc Pt, fcc Cu and fcc Au.", "Our list of phases has no other structure of this formula, so none was compared."], "values": {"formation_energy_eV_per_atom": -0.14, "energy_above_hull_meV_per_atom": 1, "cohesive_energy_eV_per_atom": 4.37, "band_gap_eV": 0.0, "states_at_fermi_level_per_eV_per_atom": 0.31, "unenhanced_sommerfeld_coefficient_mJ_per_K2_per_mol_of_atoms": 0.74, "density_g_per_cm3": 12.73, "volume_Å3_per_atom": 12.59, "magnetic_order": "none", "formation_energy_with_spin_orbit_eV_per_atom": -0.133, "band_gap_with_spin_orbit_eV": 0.0, "states_at_fermi_level_with_spin_orbit_per_eV_per_atom": 0.34, "dimensions_of_bonding": 3, "is_polar": false, "nearest_neighbours_Å": {"Cu–Cu": 2.6, "Pt–Cu": 2.6, "Cu–Au": 2.61}, "neighbours": {"Pt1 and Pt2": "12 Cu at 2.60 to 2.61 Å [cuboctahedron]", "Cu1": "4 Au at 2.61 Å and 8 Cu at 2.65 Å [cuboctahedron]", "Cu2, Cu3, Cu4 and Cu6": "8 Cu at 2.60 to 2.61 Å and 4 Pt at 2.60 to 2.61 Å [cuboctahedron]", "Cu5": "2 Pt at 2.60 Å, 8 Cu (2 at 2.60, 4 at 2.61 and 2 at 2.65 Å) and 2 Au at 2.65 Å [cuboctahedron]", "Au": "12 Cu (4 at 2.61 and 8 at 2.65 Å) [cuboctahedron]"}, "shortest_distances_of_other_pairs_Å": {"Pt–Pt": 3.67, "Au–Au": 3.7, "Pt–Au": 3.72}, "lowest_mixture_of_other_formulas": [{"formula": "PtCu3", "space_group": "P4/mmm", "share_of_atoms": 0.6, "formation_energy_eV_per_atom": -0.16, "structure_is_by_analogy": true}, {"formula": "PtCu6Au", "space_group": "P4/mmm", "share_of_atoms": 0.4, "formation_energy_eV_per_atom": -0.112, "structure_is_from": "Alexandria"}], "energy_above_that_mixture_meV_per_atom": 1}, "structure": {"cell": {"a": 3.696, "c": 18.44}, "sites": [["Pt", "2g", 0, 0, 0.2016], ["Pt", "2g", 0, 0, 0.4005], ["Cu", "1c", 0.5, 0.5, 0], ["Cu", "2e", 0, 0.5, 0.5], ["Cu", "2h", 0.5, 0.5, 0.2019], ["Cu", "2h", 0.5, 0.5, 0.4007], ["Cu", "4i", 0, 0.5, 0.1027], ["Cu", "4i", 0, 0.5, 0.3012], ["Au", "1a", 0, 0, 0]], "relaxed_in": "r²SCAN", "before_relaxation": {"source": "a calculated one from the Alexandria database", "space_group": "P4/mmm", "cell": {"a": 3.724, "c": 18.835}, "sites": [["Pt", "2g", 0, 0, 0.2016], ["Pt", "2g", 0, 0, 0.4005], ["Cu", "1c", 0.5, 0.5, 0], ["Cu", "2e", 0, 0.5, 0.5], ["Cu", "2h", 0.5, 0.5, 0.2023], ["Cu", "2h", 0.5, 0.5, 0.4007], ["Cu", "4i", 0, 0.5, 0.103], ["Cu", "4i", 0, 0.5, 0.3013], ["Au", "1a", 0, 0, 0]]}}, "notes_on_the_results": {"notes": ["The relaxed crystal is itself among the listed phases, one from Alexandria.", "No lower state came from starting with parallel spins."]}, "run_times": {"relaxation_and_ground_state": ["The learned potential PET-MAD, first guess at the structure, which DFT may not use (20 atoms): 11 s on 4 vCPUs (AMD EPYC).", "r²SCAN single point, 4 runs (20 atoms): from 28 s (128 k-points, light settings) to 57 s (128 k-points, spin-polarised, light settings) on 4 vCPUs (Intel Xeon), summing to 3.0 min.", "r²SCAN single point (20 atoms, 900 k-points): 52 s on 16 vCPUs (Intel Xeon).", "r²SCAN relaxation (20 atoms, 144 k-points, 5 steps): 29 s on 16 vCPUs (Intel Xeon).", "r²SCAN single point with band energies (20 atoms, 256 k-points, bands at 124 k-points): 51 s on 16 vCPUs (Intel Xeon).", "r²SCAN single point with density of states (20 atoms, 98 k-points, 784-point k-mesh for the density of states): 30 s on 16 vCPUs (Intel Xeon).", "r²SCAN+SOC single point with density of states (20 atoms, 98 k-points, 784-point k-mesh for the density of states): 2.5 min on 16 vCPUs (Intel Xeon).", "Together these used 95 vCPU-minutes."]}}